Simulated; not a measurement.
{"formula": "PaC2", "space_group": "I4/mmm", "property": "surface energy and work function", "of": {"face": "(0 0 1)", "termination": "C, with Pa at 0.68 Å beneath it as cut"}, "method": {"name": "r²SCAN on a slab", "program": "dft", "known_error": "In our r²SCAN tests, work functions were 0.2 eV too low on average and up to 0.7 (37 faces of 16 crystals), and five elements' mean surface energies within 21% of measurement; compounds' are untested."}, "notes": ["The slab has no spin, so any moment that Pa would take up at the face is left out.", "The surface stress is rough: in our test on one face of a metal, it went from 0.8 to 1.9 N/m with the mesh and the thickness.", "The cut breaks 15.2 Pa–C (2.37 Å) bonds per nm², for the two new faces together.", "The slab is bare and stoichiometric. A learned potential (PET-OMat) chose its cut and starting positions, from which r²SCAN relaxed it. A reconstruction may have been missed, and no other thickness was tried.", "The values leave out spin–orbit coupling.", "The remaining notes are on the crystal's structure and ground state.", "A real form can lie above another if it is made at high pressure or temperature. DFT can also misrank two forms, as r²SCAN puts rutile above anatase, and hcp Co above bcc.", "Few compounds of Pa have been made, so a missing competing phase is likelier than usual.", "DFT can miss strong correlation in the 5f bands of protactinium, so the real states at the Fermi level may be quite different."], "caution": "The crystal's structure or ground state is in some doubt; see the notes after the results.", "structure": {"cell": {"a": 3.623, "c": 6.096}, "sites": [["Pa", "2a", 0, 0, 0], ["C", "4e", 0, 0, 0.3884]], "relaxed_in": "r²SCAN", "starting_structure": "a calculated one from the Materials Project", "slab": {"atoms": 15, "thickness_A": 15.2, "surface_cell": {"a": 3.62, "b": 3.62, "gamma": 90.0}}}, "values": {"surface_energy_J_per_m2": 1.71, "work_function_eV": 4.38, "tensile_surface_stress_averaged_over_directions_N_per_m": 3.1, "outer_atoms_move_out_from_slab_middle_A": {"C": -0.04}}, "ground_state": {"method": "r²SCAN", "program": "dft", "energy_above_hull_meV_per_atom": 17, "magnetic_order": "none"}, "notes_on_the_results": {"notes": ["The remaining notes are on the crystal's structure and ground state.", "The crystal lies 17 meV per atom above another structure of this formula, one built by analogy with a form of ThC₂, in space group C2/c."]}, "run_times": {"this_property": ["The learned potential PET-OMat, first guess at the structure, which DFT may not use (3 atoms): 8 s on 4 vCPUs (AMD EPYC).", "The learned potential PET-OMat, screening and relaxations of candidate slabs, 3 runs (at most 112 atoms): from 28 s (1 face) to 3.7 min (13 faces) on 16 vCPUs (AMD EPYC), summing to 4.7 min.", "r²SCAN relaxation in a fixed cell, 4 runs (cell with vacuum): from 13 s (18 atoms, 100 k-points, 5 steps) to 1.8 min (30 atoms, 60 k-points, 14 steps) on 16 vCPUs, summing to 2.6 min.", "r²SCAN single point, 4 runs: from 9 s (18 atoms, 196 k-points, cell with vacuum) to 48 s (30 atoms, 126 k-points, cell with vacuum) on 16 vCPUs (AMD EPYC), summing to 89 s.", "r²SCAN single point, 4 runs: from 35 s (3 atoms, 5,096 k-points) to 84 s (3 atoms, 4,725 k-points) on 4 vCPUs (Intel Xeon), summing to 3.4 min.", "Together these used 2.6 vCPU-hours.", "These runs were for 4 cuts of its faces together."]}}